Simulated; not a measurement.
{"material": "amorphous As₄₀Ge₁₈Se₄₂", "family": "infrared chalcogenide glasses", "design": {"base": "Se", "second": "Ge", "second_percent": 18, "third": "As", "third_percent": 40, "fourth": null, "fourth_percent": 0}, "nominal_atomic_percent": {"As": 40.0, "Ge": 18.0, "Se": 42.0}, "method": "One cell of this glass, which learned potentials quenched from the melt and DFT then relaxed. One cell's values scatter about the glass's. The melts were cooled under a load, which was chosen to bring six trial glasses near their measured densities. So fast a quench leaves more disorder than a real glass has, and the composition may really crystallise or unmix. The cells were relaxed in r²SCAN+rVV10 at one k-point, without spin, first by VASP and then more tightly by our DFT code, which moved this cell's atoms by up to 0.66 Å. The density, the neighbours, the spectrum and HSE06's levels are our DFT code's, of the cells as it left them. The moduli, the formation energy and any dielectric constant are VASP's, of the cells as VASP had left them. A cell counts as relaxed if no force is over 0.15 eV/Å. A learned potential proposes how the ions follow a strain or a field, and directions in which it slides are pinned. That can leave one cell's modulus a fifth too high. The moduli are Voigt's averages, an upper bound. Neighbours are counted within 0.4 Å of the sum of their covalent radii but not across four-membered rings, and their means are over the atoms. The mean bond length averages each kind of bond's median. The formation energy is from the elements' crystals and molecules, whose runs had their own cutoff and k-meshes, with no correction. The electrons' responses are plain r²SCAN's. The spectrum is our DFT code's, of independent electrons on a 2×2×2 mesh, with the empty bands raised by HSE06's shift. Tauc's line is fitted where α is 100,000 to 400,000 per cm. The index is at 1550 nm, from that spectrum alone. The index leaves out the defects' absorption, below the Tauc gap or under 0.25 eV in r²SCAN. From that cut up to the foot of the range of Tauc's fit, or to 0.2 eV above the cut if that is higher, ε₂ is capped by a curve of Tauc's form, (1 − cut/E)², which is scaled to meet the spectrum there, so that ε₂ falls to zero with no step. That shape is a choice. The cut, and the share of ε₂ that the cap keeps, are the whole glass's. A nearly gapless cell's index can be a fifth from the others'. In plain r²SCAN this cell's gap is 0.95 eV at Γ, but 0.78 eV on the spectrum's mesh, so a gap at Γ overstates its band gap.", "check_against_measurements": {"summary": "Against measurements on chalcogenide films and glasses, this method's mean error, and its root-mean-square error in a change, were: density 3% low and 4% (32 cases, and 1 with no value); Young's modulus 14% low and 20% (32 cases); index 7% high and 11% (18 cases); dielectric constant κ 4% high and 24% (8 cases, and 2 with no value); Tauc gap 22% low and 29% (27 cases). Over amorphous materials of all sorts, they were 1% high and 2% for 50 bond lengths, and 1% high and 13% for 53 coordination numbers. Between like materials the Tauc gap did no better than predicting no change. There were too few cases to judge dielectric constant κ. No formation energy or thermal conductivity was compared. The check didn't have the cap on the spectrum, or our DFT code's relaxation, spectra and levels, so the errors with those are untested.", "properties": {"density": {"bar": "met", "least_change_taken_as_resolved": "10%"}, "Young's modulus": {"bar": "missed, with an error in a change of 20%, against a bar of 13% and 44% for predicting no change", "least_change_taken_as_resolved": "22%"}, "refractive index": {"bar": "missed, with an error in a change of 11%, against a bar of 3.5% and 22% for predicting no change", "least_change_taken_as_resolved": "13%"}, "mean bond length": {"bar": "missed, with an error in a change of 2.7% among films, against a bar of 2% and 22% for predicting no change", "least_change_taken_as_resolved": "4%"}, "mean coordination number": {"bar": "missed, with an error in a change of 13% (15% among films), against a bar of 10% and 69% for predicting no change", "least_change_taken_as_resolved": "17%"}}, "failed": {"Tauc gap, between like materials": "an error in a change of 29%, against a bar of 9% and 24% for predicting no change"}}, "atoms_in_the_cell": {"As": 40, "Ge": 18, "Se": 42}, "density_g_per_cm3": 4.547, "youngs_modulus_gpa": null, "mean_coordination": 2.74, "mean_bond_length_angstrom": 2.437, "formation_energy_ev_per_atom": -0.052, "static_dielectric_constant": 11.9, "refractive_index": 3.014, "tauc_gap_ev": 1.355, "bulk_modulus_gpa": null, "shear_modulus_gpa": null, "electronic_dielectric_constant": 8.811, "hse06_gap_between_levels_at_gamma_ev": 1.334, "failures": [], "structure_from_the_learned_potential": {"cubic_cell_side_angstrom": 14.053, "positions_angstrom": {"As": [[7.211, 12.497, 4.894], [4.737, 13.195, 11.824], [6.889, 6.616, 14.023], [8.335, 11.893, 11.478], [5.236, 9.582, 12.397], [13.429, 2.425, 13.099], [11.579, 13.032, 12.88], [5.629, 4.592, 10.711], [11.2, 12.026, 1.953], [10.127, 13.057, 5.347], [6.487, 2.387, 5.067], [1.373, 5.67, 0.833], [0.634, 2.515, 1.21], [10.212, 13.576, 7.802], [7.219, 10.103, 5.662], [13.049, 8.716, 1.883], [2.928, 12.747, 13.458], [2.368, 0.041, 8.093], [13.457, 9.902, 8.236], [1.757, 12.29, 9.791], [11.073, 7.076, 10.356], [1.052, 13.234, 11.962], [6.337, 11.734, 12.962], [5.485, 1.434, 12.54], [9.33, 2.054, 12.722], [11.993, 0.13, 1.009], [11.83, 5.774, 6.755], [5.987, 2.86, 8.881], [9.626, 10.746, 6.103], [4.384, 6.486, 9.743], [3.63, 5.844, 1.891], [8.989, 0.753, 0.737], [7.288, 12.214, 2.495], [5.229, 13.347, 1.763], [5.773, 8.408, 8.968], [9.534, 12.459, 0.098], [10.24, 11.147, 8.479], [7.569, 6.007, 11.595], [7.798, 11.377, 9.058], [5.736, 4.384, 3.779]], "Ge": [[4.841, 12.756, 5.344], [6.525, 1.172, 0.736], [1.522, 1.574, 12.255], [3.057, 10.256, 13.345], [8.867, 9.572, 12.047], [7.733, 8.107, 10.374], [6.483, 9.869, 1.809], [2.08, 10.803, 5.972], [0.387, 3.935, 10.034], [1.056, 8.148, 0.565], [4.655, 5.699, 7.451], [6.475, 3.616, 1.552], [1.292, 5.886, 6.801], [13.021, 3.527, 6.765], [12.913, 10.547, 5.845], [10.172, 3.226, 5.124], [12.193, 5.34, 2.37], [7.289, 3.737, 7.014]], "Se": [[13.48, 12.114, 9.245], [2.886, 9.383, 1.519], [4.877, 4.765, 0.044], [1.731, 9.507, 7.923], [2.823, 2.121, 0.14], [10.676, 5.568, 4.591], [4.151, 3.374, 7.398], [7.52, 1.34, 11.269], [11.079, 9.259, 5.009], [11.179, 9.07, 11.687], [8.523, 8.931, 0.297], [12.505, 12.857, 5.474], [3.941, 0.117, 3.649], [4.688, 13.483, 7.638], [9.581, 3.294, 7.417], [13.498, 4.619, 12.11], [13.565, 7.143, 5.869], [11.53, 3.299, 1.678], [4.212, 10.461, 5.074], [1.198, 3.668, 6.046], [0.604, 10.042, 4.319], [3.262, 6.858, 5.934], [6.877, 6.063, 6.686], [0.401, 5.841, 3.031], [9.378, 7.633, 8.745], [12.705, 10.694, 0.587], [10.848, 0.701, 11.418], [2.426, 2.779, 10.406], [1.294, 8.962, 12.36], [11.555, 7.062, 0.901], [3.454, 3.852, 3.242], [1.478, 13.101, 6.114], [7.841, 13.66, 8.276], [7.507, 8.698, 3.772], [8.543, 2.181, 3.789], [8.368, 5.02, 0.98], [12.208, 2.086, 5.067], [0.276, 0.128, 1.477], [0.792, 6.102, 9.133], [12.852, 2.539, 8.913], [4.54, 10.068, 10.163], [9.873, 5.373, 11.655]]}}, "structure_relaxed_by_dft": {"cubic_cell_side_angstrom": 14.066, "positions_angstrom": {"As": [[7.183, 12.322, 4.925], [4.847, 13.313, 11.784], [6.951, 6.303, 13.787], [8.433, 11.763, 11.415], [5.436, 9.681, 12.485], [13.513, 2.581, 13.117], [11.639, 13.377, 12.865], [5.089, 4.807, 10.749], [11.332, 12.179, 1.845], [10.096, 13.016, 5.327], [6.147, 2.426, 5.29], [1.516, 5.975, 0.747], [0.866, 2.641, 1.154], [10.087, 13.594, 7.76], [7.296, 9.91, 5.601], [13.094, 8.94, 1.689], [3.108, 12.854, 13.486], [2.211, 14.033, 8.032], [13.416, 9.795, 8.363], [1.783, 12.245, 9.824], [11.299, 7.178, 10.472], [1.103, 13.107, 12.072], [6.491, 11.881, 12.945], [5.583, 1.5, 12.56], [9.282, 2.351, 12.783], [12.102, 0.326, 1.05], [11.67, 5.551, 6.937], [5.583, 2.989, 9.092], [9.613, 10.717, 6.092], [4.176, 6.783, 9.648], [3.693, 6.049, 1.962], [9.055, 1.008, 0.792], [7.431, 12.2, 2.529], [5.348, 13.265, 1.733], [5.965, 8.391, 9.077], [9.605, 12.738, 0.051], [10.183, 11.158, 8.455], [7.46, 5.366, 11.475], [7.743, 11.311, 9.034], [5.658, 4.421, 3.883]], "Ge": [[4.81, 12.673, 5.384], [6.585, 1.15, 0.756], [1.486, 1.464, 12.251], [3.278, 10.397, 13.414], [8.891, 9.422, 12.131], [7.794, 7.686, 10.616], [6.753, 9.857, 1.66], [2.052, 10.561, 6.088], [0.48, 3.683, 9.837], [1.209, 8.447, 0.597], [4.442, 5.816, 7.428], [6.487, 3.526, 1.714], [1.125, 5.726, 6.518], [12.903, 3.352, 6.636], [12.907, 10.424, 5.945], [9.826, 3.153, 5.392], [12.417, 5.593, 1.719], [7.032, 3.718, 7.261]], "Se": [[13.508, 11.995, 9.404], [3.035, 9.62, 1.606], [4.958, 4.856, 0.14], [1.655, 9.313, 8.074], [2.943, 2.222, 14.008], [10.224, 5.448, 4.994], [3.871, 3.499, 7.461], [7.643, 1.333, 11.303], [11.073, 9.231, 5.003], [11.235, 9.327, 11.622], [8.904, 9.259, 0.458], [12.467, 12.759, 5.795], [3.959, 13.985, 3.578], [4.595, 13.59, 7.613], [9.258, 3.011, 7.688], [13.878, 4.619, 11.909], [13.286, 6.97, 5.833], [11.642, 3.54, 1.704], [4.231, 10.368, 5.286], [0.979, 3.532, 5.662], [0.568, 9.844, 4.406], [3.075, 6.828, 5.737], [6.744, 6.06, 6.804], [0.378, 6.086, 2.888], [9.441, 7.614, 8.896], [12.903, 10.945, 0.432], [10.973, 1.144, 11.509], [2.408, 2.358, 10.265], [1.461, 9.219, 12.401], [11.919, 7.276, 0.213], [3.386, 4.011, 3.183], [1.419, 12.831, 6.12], [7.708, 13.626, 8.284], [7.705, 8.655, 3.65], [8.226, 2.041, 4.052], [8.381, 4.87, 1.047], [11.816, 1.918, 5.102], [0.398, 0.276, 1.467], [0.859, 5.824, 8.886], [12.948, 2.276, 8.755], [4.748, 10.129, 10.244], [10.32, 5.716, 11.974]]}}, "structure_as_vasp_had_left_it": {"cubic_cell_side_angstrom": 14.041, "positions_angstrom": {"As": [[7.194, 12.352, 4.898], [4.75, 13.228, 11.791], [6.829, 6.437, 13.82], [8.321, 11.817, 11.393], [5.33, 9.58, 12.388], [13.442, 2.563, 13.087], [11.563, 13.15, 12.829], [5.222, 4.814, 10.671], [11.196, 12.05, 1.9], [10.114, 13.051, 5.256], [6.285, 2.409, 5.198], [1.297, 5.748, 0.878], [0.739, 2.531, 1.201], [10.13, 13.659, 7.687], [7.316, 9.934, 5.584], [12.996, 8.778, 1.856], [3.014, 12.727, 13.499], [2.225, 0.001, 8.063], [13.383, 9.828, 8.315], [1.763, 12.234, 9.831], [11.342, 7.282, 10.366], [1.034, 13.07, 12.069], [6.38, 11.779, 12.933], [5.485, 1.466, 12.545], [9.303, 2.254, 12.733], [12.015, 0.169, 1.02], [11.694, 5.635, 6.827], [5.773, 3.013, 9.024], [9.628, 10.76, 6.057], [4.269, 6.766, 9.584], [3.544, 5.894, 1.973], [9.009, 0.916, 0.753], [7.358, 12.185, 2.496], [5.273, 13.286, 1.745], [5.995, 8.436, 8.976], [9.504, 12.593, 0.055], [10.152, 11.225, 8.432], [7.549, 5.488, 11.525], [7.694, 11.447, 8.95], [5.624, 4.381, 3.831]], "Ge": [[4.828, 12.7, 5.415], [6.544, 1.162, 0.74], [1.468, 1.447, 12.257], [3.154, 10.249, 13.352], [8.854, 9.47, 12.029], [7.817, 7.753, 10.516], [6.624, 9.837, 1.678], [2.086, 10.587, 6.086], [0.545, 3.746, 9.909], [1.071, 8.236, 0.606], [4.534, 5.813, 7.362], [6.462, 3.566, 1.632], [1.217, 5.78, 6.631], [12.935, 3.414, 6.708], [12.924, 10.465, 5.893], [9.998, 3.206, 5.127], [12.161, 5.41, 2.302], [7.146, 3.774, 7.125]], "Se": [[13.469, 12.026, 9.357], [2.965, 9.378, 1.55], [4.871, 4.832, 0.093], [1.658, 9.346, 8.071], [2.877, 2.136, 0.033], [10.547, 5.529, 4.645], [4.013, 3.482, 7.421], [7.541, 1.412, 11.264], [11.084, 9.255, 4.977], [11.209, 9.369, 11.626], [8.723, 9.135, 0.368], [12.489, 12.796, 5.712], [3.921, 13.994, 3.622], [4.615, 13.609, 7.65], [9.44, 3.23, 7.434], [13.976, 4.647, 12.016], [13.392, 7.091, 5.956], [11.575, 3.33, 1.707], [4.273, 10.385, 5.31], [1.072, 3.572, 5.823], [0.63, 9.887, 4.371], [3.13, 6.841, 5.721], [6.813, 6.105, 6.669], [0.331, 6.002, 3.089], [9.465, 7.748, 8.792], [12.756, 10.741, 0.541], [10.915, 0.938, 11.458], [2.448, 2.365, 10.291], [1.307, 9.055, 12.391], [11.614, 7.058, 0.734], [3.363, 3.839, 3.193], [1.452, 12.858, 6.127], [7.756, 13.773, 8.213], [7.707, 8.671, 3.628], [8.334, 2.121, 3.863], [8.33, 4.964, 1.009], [12.008, 1.987, 5.048], [0.326, 0.143, 1.474], [1.0, 5.892, 8.998], [12.857, 2.445, 8.877], [4.706, 10.114, 10.151], [10.406, 5.709, 11.762]]}}, "notes_on_the_results": {"why_null": "Values of youngs_modulus_gpa, bulk_modulus_gpa and shear_modulus_gpa that aren't known to be sound are left out."}, "run_times": ["melt and quench on a learned NEP in LAMMPS, and an anneal on PET-MAD-S 1.6, 6 runs (100 atoms): 904 to 1,420 s each on 4 vCPUs (AMD EPYC, Intel Xeon).", "r²SCAN+rVV10 relaxation in our DFT code, 6 runs (100 atoms): 62 to 144 s each on 8 vCPUs (AMD EPYC).", "r²SCAN optical spectrum and HSE06 levels in our DFT code, 6 runs (100 atoms): 108 to 282 s each on 16 vCPUs (AMD EPYC, Intel Xeon)."]}